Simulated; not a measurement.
{"conductor": "TaN (WC type)", "boundary": "Σ31 (51-60) twin boundary", "disorientation_deg": 17.9, "series": ["The resistance of grain boundaries in TaN (WC type): twins by 180° on planes through [0001]", "The resistance of the Σ31 (51-60) twin boundary in WC type conductors"], "method": "Landauer transmission at zero bias between two semi-infinite perfect crystals, from plane-wave PAW DFT in our DFT code, in r²SCAN, PBEsol and LAK (the meta-GGA of Lebeda, Aschebrock and Kümmel), all on one structure. The junction's potential comes from a slab of 302 atoms, with about 25 Å or more of each crystal, k-points that span 57 Å or more, Fermi–Dirac occupations at 300 K and no search for lower electronic states. Each crystal's potential comes from a bulk run of its own. The plane waves fade out smoothly around 510 eV in r²SCAN, 480 eV in PBEsol and 570 eV in LAK. The conductance per area, G, is averaged over the electrons' energies at 300 K, with the atoms at rest, and is summed over 622 inequivalent k-points in r²SCAN, which the program refined. With G₁ and G₂ the perfect crystals' ballistic conductances, the specific resistance is 1/G − (1/G₁ + 1/G₂)/2, a formula that takes the arriving electrons' directions to be randomised. 1 fΩ m² is 10⁻¹⁵ Ω m². In r²SCAN, PBEsol and LAK we left out the program's second self-consistent run, at 300 K and on refined k-points.", "structure_found_by": "The clean boundary is flat, ordered and at 0 K. 4,618 trials on interatomic potentials, ranked by the learned potential PET-MAD, proposed its forms, at the crystal's own composition. r²SCAN relaxed the best in a periodic bicrystal, whose boundaries are about 14 Å apart, and this is the lowest that ended soundly, or the simplest that ties with it. It was then set between two perfect crystals at r²SCAN's lattice, which were held at the offset of that bicrystal's grains, and r²SCAN relaxed the 20 Å between them again, in a slab with about 7 Å or more of each.", "tests": "On 15 ordered grain boundaries in 11 conductors, 25 Å of each crystal in the slab changed the resistance by at most 0.5%. Relaxing a region about 10 Å thicker around each of those boundaries changed its resistance by at most 2%. As a second code, SIESTA with TBtrans repeated 200 of our smaller ordered boundaries in PBEsol, on the same structures and by the same formula. Of those, 95 had a guest, and 183 were drawn at random. It gave no result on 2 more. Our DFT code's whole resistance differed from SIESTA's by a median 1.3%, and by at most 20%.", "lab_check": "We found no usable measurement of the resistance of a boundary or fault in such a compound. On elemental metals' clean boundaries this method missed its lab check, as in earlier studies, since real polycrystals resisted up to several times as much.", "doubts": ["Some of these results are doubtful; see the notes after them."], "results": {"r²SCAN": {"specific_resistance_fOhm_m2": 230, "conductance_per_fOhm_m2": 0.00386, "perfect_crystal's_ballistic_conductance_per_fOhm_m2": 0.0348, "percent_of_channels_reflected": 88.9, "program's_estimate_of_the_k_sum's_error_in_the_conductance_percent": 1.0}, "PBEsol": {"specific_resistance_fOhm_m2": 118, "conductance_per_fOhm_m2": 0.007148, "perfect_crystal's_ballistic_conductance_per_fOhm_m2": 0.0453, "percent_of_channels_reflected": 84.2, "program's_estimate_of_the_k_sum's_error_in_the_conductance_percent": 1.0}, "LAK": {"specific_resistance_fOhm_m2": 335, "conductance_per_fOhm_m2": 0.002706, "perfect_crystal's_ballistic_conductance_per_fOhm_m2": 0.0288, "percent_of_channels_reflected": 90.6, "program's_estimate_of_the_k_sum's_error_in_the_conductance_percent": 1.0}, "PBEsol+SOC": {"no_result": "It ran out of memory."}}, "range_across_methods_as_percent_of_their_mean": 95.3, "resistivity_that_one_such_boundary_across_a_line_every_10_nm_would_add_uOhm_cm": {"r²SCAN": 2300, "PBEsol": 1180, "LAK": 3350}, "copper_calculated_likewise": {"boundary": "Σ5 (210)[001] symmetric tilt boundary", "specific_resistance_fOhm_m2": {"r²SCAN": 0.142, "PBEsol": 0.14, "LAK": 0.146}, "this_boundary's_over_that": {"r²SCAN": 1600, "PBEsol": 840, "LAK": 2300}}, "the_boundary": {"about": "In r²SCAN, for the clean boundary in the periodic bicrystal. A bond joins unlike atoms within 2.78 Å. An atom is disturbed if its neighbours lie, as a root mean square, over a tenth of the shortest bond from their places in either grain.", "lattice_constants_A": [2.937, 2.937, 2.885], "energy_J_m2": 2.55, "excess_volume_A3_per_A2": 0.38, "repeat's_area_A2": 47.2, "the_boundary's_plane_is": "no mirror or glide plane", "disturbed_atoms_per_nm2": 61.5, "net_bonds_missing_per_nm2": 17.0, "shortest_distances_A": {"bicrystal": {"N–N": 2.57, "N–Ta": 1.98, "Ta–Ta": 2.78}, "bulk": {"N–N": 2.88, "N–Ta": 2.23, "Ta–Ta": 2.88}}}, "its_electrons": {"method": "r²SCAN", "percent_reflected_at_0.15_eV_below_the_Fermi_level_at_it_and_0.15_eV_above": [87, 89, 95], "least_and_most_Bader_charge_e": {"between_the_crystals": {"N": [-1.76, -1.58], "Ta": [0.82, 2.04]}, "in_the_lower_crystal": {"N": -1.66, "Ta": 1.66}}}, "structure": {"repeat_in_the_plane_A": [[2.8847, 0.0, 0.0], [0.0, 16.3498, 0.0]], "lower_crystal": {"fills_the_heights_below_A": 3.854, "vectors_A": [[2.8847, 0.0, 0.0], [0.0, 16.3498, 0.0], [0.0, -2.9008, 0.4568]], "atoms_A": [["Ta", -0.721, 7.93, 5.072], ["N", 0.721, 8.193, 6.747]]}, "atoms_between_A": [["N", 0.721, 9.246, 4.015], ["Ta", 2.164, 13.728, 4.153], ["N", 0.721, 6.357, 4.468], ["Ta", 2.164, 10.825, 4.622], ["N", 0.721, 3.455, 4.92], ["Ta", 2.164, 7.935, 5.086], ["N", 0.721, 0.546, 5.372], ["Ta", 2.164, 5.04, 5.528], ["N", 0.721, 13.988, 5.824], ["Ta", 2.164, 2.131, 5.985], ["N", 0.721, 11.081, 6.307], ["Ta", 2.164, 15.578, 6.422], ["N", 0.721, 8.204, 6.779], ["Ta", 2.164, 12.664, 6.895], ["N", 0.721, 5.319, 7.201], ["Ta", 2.164, 9.774, 7.397], ["N", 0.721, 2.386, 7.646], ["Ta", 2.164, 6.894, 7.842], ["N", 0.721, 15.844, 8.095], ["Ta", 2.164, 3.985, 8.24], ["N", 0.721, 12.926, 8.553], ["Ta", 2.164, 1.068, 8.742], ["N", 0.721, 10.023, 9.101], ["Ta", 2.164, 14.527, 9.124], ["N", 0.721, 7.173, 9.542], ["Ta", 2.164, 11.622, 9.667], ["N", 0.721, 4.266, 9.883], ["Ta", 2.164, 8.72, 10.213], ["N", 0.721, 1.405, 10.329], ["Ta", 2.164, 5.832, 10.551], ["N", 0.721, 14.722, 10.693], ["Ta", 2.164, 2.911, 10.921], ["N", 0.721, 11.915, 11.33], ["Ta", 2.164, 13.621, 11.796], ["Ta", 0.721, 0.053, 11.903], ["N", 0.721, 8.972, 12.044], ["N", 0.721, 6.052, 12.276], ["N", 0.721, 3.157, 12.398], ["Ta", 2.164, 10.607, 12.441], ["Ta", 2.164, 7.558, 13.08], ["Ta", 2.164, 4.578, 13.144], ["N", 0.721, 14.269, 13.226], ["N", 2.164, 0.565, 13.606], ["Ta", 0.721, 12.449, 14.244], ["Ta", 2.164, 15.051, 14.631], ["N", 2.164, 3.193, 14.715], ["N", 2.164, 6.035, 14.846], ["Ta", 0.721, 1.636, 14.893], ["N", 2.164, 8.858, 15.246], ["Ta", 0.721, 4.478, 15.615], ["Ta", 0.721, 7.359, 15.828], ["N", 2.164, 11.823, 15.836], ["Ta", 0.721, 10.201, 16.261], ["N", 2.164, 14.747, 16.592], ["N", 2.164, 1.297, 16.646], ["Ta", 0.721, 13.195, 16.928], ["N", 2.164, 4.207, 17.258], ["Ta", 0.721, 16.09, 17.342], ["N", 2.164, 7.104, 17.584], ["Ta", 0.721, 2.616, 17.792], ["N", 2.164, 9.987, 17.988], ["Ta", 0.721, 5.544, 18.251], ["N", 2.164, 12.879, 18.575], ["Ta", 0.721, 8.415, 18.629], ["N", 2.164, 15.824, 19.035], ["Ta", 0.721, 11.292, 19.118], ["N", 2.164, 2.358, 19.474], ["Ta", 0.721, 14.218, 19.638], ["N", 2.164, 5.267, 19.928], ["Ta", 0.721, 0.783, 20.082], ["N", 2.164, 8.16, 20.339], ["Ta", 0.721, 3.681, 20.532], ["N", 2.164, 11.044, 20.805], ["Ta", 0.721, 6.585, 20.973], ["N", 2.164, 13.952, 21.294], ["Ta", 0.721, 9.468, 21.413], ["N", 2.164, 0.511, 21.752], ["Ta", 0.721, 12.363, 21.887], ["N", 2.164, 3.412, 22.206], ["Ta", 0.721, 15.275, 22.357], ["N", 2.164, 6.316, 22.654], ["Ta", 0.721, 1.83, 22.815], ["N", 2.164, 9.213, 23.103], ["Ta", 0.721, 4.733, 23.268]], "upper_crystal": {"fills_the_heights_above_A": 23.416, "vectors_A": [[-2.8847, 0.0, 0.0], [0.0, -16.3498, 0.0], [0.0, 2.9008, 0.4568]], "atoms_A": [["Ta", 3.606, 8.42, 18.696], ["N", 2.164, 8.156, 20.371]]}}, "notes_on_the_results": {"doubts": ["Few or none of the search's random starts led straight to this form, so a lower one may well exist.", "In r²SCAN, PBEsol and LAK: a crystal has few channels. ", "In the transmission's longer slab r²SCAN leaves a force of 0.10 eV/Å on a relaxed atom."]}, "run_times": ["r²SCAN relaxation between two leads, in our DFT code (146 atoms): 29 s on one H100.", "r²SCAN transmission in our DFT code (302 atoms): 447 s on one H100.", "PBEsol transmission in our DFT code (302 atoms): 522 s on one H100.", "LAK transmission in our DFT code (302 atoms): 498 s on one H100.", "transmission in our DFT code, with no result as it ran out of memory, 3 runs: 6 to 7 s each on one H100.", "PBEsol+SOC transmission in our DFT code, in which at least one calculation stopped for want of memory, 3 runs: 3 to 4 s each on 32 vCPUs (AMD EPYC)."]}